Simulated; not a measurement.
{"formula": "C7H7IO", "space_group": "Pca2_1", "property": "orbital make-up of the electronic states", "method": {"name": "r²SCAN+rVV10, with Löwdin's projections of the states", "program": "our DFT code", "known_error": "In our tests on 61 crystals, our DFT code and VASP agreed within 0.05 eV on a centre and 1 point on a share nine times in ten, but another choice of orbitals often changes a share by 10 to 60% of itself, and typically moves a centre by 0.1 eV, or by 0.3 for an early metal's d and 0.7 for a metal's p."}, "notes": ["Our DFT code projects the states on free atoms' orbitals, made orthogonal by Löwdin's method, and our own script averages over energy, so counts and shares are approximate.", "A shell's centre is the mean energy of the middle 80% of its filled states, over all its element's atoms, and its marks are the means around their 10% and 90% points. Its count includes its share of the bonds, so a formally empty shell has one too.", "What a shell has below the lowest energy that is counted, as in the 2s bands of N, O and F, is left out, so its count can be short.", "Energies are from the valence-band top, and states are counted down to −12 eV. A shell may have gaps between its marks, so its centre is a mean and needn't be a level. Weight in a distant band can pull a mark far out, and the centre too.", "The shares of the highest filled and the lowest empty state are means over any states that are degenerate with them. Those within 0.3 eV can differ, since a flatter band nearby can outweigh that state.", "The rest of the states lies in shells that aren't named, such as most elements' outer s, or in no orbital, as between the atoms.", "These states are calculated without spin–orbit coupling, which would split I 5p.", "The remaining notes are on the crystal's structure and ground state.", "In a crystal of molecules, the gap in r²SCAN+rVV10 was typically 35 to 45% narrower than by G₀W₀ in our tests."], "structure": {"cell": {"a": 6.177, "b": 7.019, "c": 16.7}, "sites": [["C", "4a", 0.0064, 0.2456, 0], ["C", "4a", 0.0237, 0.3175, 0.1409], ["C", "4a", 0.1157, 0.3265, 0.0647], ["C", "4a", 0.1772, 0.7676, 0.6517], ["C", "4a", 0.1955, 0.8398, 0.5114], ["C", "4a", 0.2118, 0.8452, 0.0868], ["C", "4a", 0.212, 0.3259, 0.4086], ["H", "4a", 0.0549, 0.9111, 0.0952], ["H", "4a", 0.1107, 0.3781, 0.1911], ["H", "4a", 0.0858, 0.2618, 0.4457], ["H", "4a", 0.1774, 0.2993, 0.3457], ["H", "4a", 0.2188, 0.4793, 0.4196], ["H", "4a", 0.224, 0.9038, 0.9603], ["H", "4a", 0.272, 0.3942, 0.0575], ["O", "4a", 0.0835, 0.2394, 0.9239], ["I", "4a", 0.1783, 0.7809, 0.2654]], "relaxed_in": "r²SCAN+rVV10", "starting_structure": "a measured one from the Crystallography Open Database"}, "values": {"filled_shells": {"C 2p": {"electrons_per_atom": 2.8, "centre_eV": -5.09, "lower_mark_eV": -9.5, "upper_mark_eV": -1.2}, "H 1s": {"electrons_per_atom": 0.7, "centre_eV": -5.85, "lower_mark_eV": -10.0, "upper_mark_eV": -3.1}, "O 2p": {"electrons_per_atom": 4.2, "centre_eV": -4.81, "lower_mark_eV": -8.3, "upper_mark_eV": -1.2}, "I 5p": {"electrons_per_atom": 4.9, "centre_eV": -1.62, "lower_mark_eV": -4.3, "upper_mark_eV": -0.4}}, "shares_within_0.3_eV_of_the_valence_band_top_percent": {"C 2p": 49, "I 5p": 33, "O 2p": 15, "H 1s": 2, "the rest": 1}, "shares_within_0.3_eV_of_the_conduction_band_bottom_percent": {"C 2p": 86, "I 5p": 2, "H 1s": 2, "the rest": 10}, "shares_of_the_highest_filled_state_percent": {"C 2p": 48, "I 5p": 32, "O 2p": 17, "H 1s": 2, "the rest": 1}, "shares_of_the_lowest_empty_state_percent": {"C 2p": 83, "I 5p": 4, "H 1s": 2, "O 2p": 1, "the rest": 10}}, "ground_state": {"method": "r²SCAN+rVV10", "program": "our DFT code", "energy_above_hull_meV_per_atom": 215, "magnetic_order": "none"}, "run_times": {"this_property": ["Our DFT code, r²SCAN+rVV10 single point with density of states (64 atoms, 48 k-points, 288-point k-mesh for the density of states): 11 min on 16 vCPUs (Intel Xeon)."]}}